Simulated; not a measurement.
{"formula": "Am(CO3)F", "space_group": "P-62m", "property": "phonon spectrum", "method": {"name": "harmonic phonons by finite displacements in r²SCAN", "program": "The DFT code for the forces and phonopy 4.13 for the interpolation, with our own scripts for the force constants and sums", "known_error": "Our tests against measurement had no spectrum whose electrons changed their state."}, "notes": ["The vibrations are calculated without spin–orbit coupling, which can shift them with such heavy atoms.", "We haven't tested the vibrations of any compound of Np, Pu, Am or Cm against measurement.", "The remaining notes are on the crystal's structure and ground state.", "Nearly all the compounds of Am from which the hull is built are copies of like elements' compounds, so a missing competing phase is likelier than usual.", "A partly filled 5f shell has several states in r²SCAN, and a calculation can end in one that is up to 0.1 eV per atom above the lowest, with another gap and another ranking of the magnetic orders. In our tests against measurement, r²SCAN bound trivalent americium too weakly, by about 0.8 eV for each Am atom, and tetravalent by 0.4. So it can make americium divalent where it really isn't.", "The ground state's moments on americium are the spins alone, without the orbital moments that spin–orbit coupling brings. In trivalent americium, the usual kind, the orbital moment cancels the spin, so americium may really have no moment.", "r²SCAN puts the filled 5f levels of americium too high and the empty ones too low, so the real gap may be much wider than r²SCAN's, as it was by 1.5 to 2 eV in our tests of three dioxides.", "r²SCAN can choose the wrong magnetic order, or give one to a crystal that really has none."], "caution": "Some of these results are doubtful; see the notes after them.", "values": {"has_imaginary_modes": null, "highest_frequency_cm-1": null, "mean_frequency_cm-1": null, "zero_point_energy_meV_per_atom": null, "vibrational_entropy_J_per_K_mol_atoms": null, "isochoric_heat_capacity_J_per_K_mol_atoms": null}, "structure": {"cell": {"a": 7.119, "c": 4.849}, "sites": [["Am", "3f", 0.3245, 0, 0], ["C", "3g", 0.6061, 0, 0.5], ["O", "3g", 0.4251, 0, 0.5], ["O", "6i", 0.6916, 0, 0.2682], ["F", "1a", 0, 0, 0], ["F", "2c", "1/3", "2/3", 0]], "relaxed_in": "r²SCAN", "starting_structure": "a guess, made by putting other elements into another crystal's structure, with its cell estimated from like compounds, by learned potentials and a fit to DFT's volumes"}, "ground_state": {"method": "r²SCAN", "program": "dft", "energy_above_hull_meV_per_atom": 0, "magnetic_order": "ferrimagnetic", "kind_of_order_is_decided_in_this_method": false}, "notes_on_the_results": {"notes": ["The spectrum isn't settled, since shifts of the atoms by about 0.003 Å changed the energy or the moments by more than harmonic forces allow.", "So the following numbers, which the forces give all the same, don't count as values. They may be far off, and show neither that the crystal is stable nor that it would distort. They were found by frozen waves at 6 distinct wavevectors, interpolated by phonopy from a superlattice that is at least 9 Å across. Its magnetic state has less symmetry than its space group, as has any distortion that comes with it, which can split modes, and where it makes two kinds of one named point, the softer is listed. The lowest mode is 847i cm⁻¹ at Γ.", "At Γ the optical modes are at 847i, 633i, 498i, 82, 104, 110, 110, 111, 116, 134, 134, 141, 147, 160, 162, 162, 175, 186, 186, 207, 207, 223, 230, 296, 306, 320, 326, 360, 362, 368, 408, 422, 427, 643, 661, 662, 666, 674, 725, 853, 853, 861, 1112, 1114, 1115, 1351, 1415, 1456, 1459, 1464 and 1465 cm⁻¹. That is without the field of a longitudinal wave, with which the highest is 1508 cm⁻¹. The whole spectrum's top is 1572 cm⁻¹.", "On the zone's boundary, where a wave doubles the cell, the lowest mode at each point is 774i cm⁻¹ at M, 605i cm⁻¹ at A and 591i cm⁻¹ at L.", "With every imaginary mode, which is 12.6% of all, taken as a real one of the same size, the sums over the zone give a mean frequency of 509 cm⁻¹, a zero-point energy of 94.7 meV per atom, and at 298 K an entropy of 19.0 and a heat capacity of 16.4 J/(K·mol of atoms). The lowest gap in the spectrum runs from 486 to 612 cm⁻¹.", "The remaining notes are on the crystal's structure and ground state.", "The magnetic order is undecided, since the lowest states are too close to rank with confidence.", "The gap depends on the order: in r²SCAN and on the same k-points, another state, with a net moment of 6.0 μB per formula unit, has a gap that is 0.20 eV narrower.", "In its magnetic order, a distortion shifts atoms by up to 0.02 Å, which is averaged out in the structure that is given."]}, "run_times": {"this_property": ["r²SCAN single point, 127 runs (spin-polarised): from 2.3 min (18 atoms, 360 k-points) to 68 min (36 atoms, 180 k-points) on 16 vCPUs, summing to 38 h.", "r²SCAN single point, 15 runs (36 atoms, 180 k-points, spin-polarised): 12 to 30 min each on 32 vCPUs, summing to 5.0 h.", "r²SCAN single point, with its SCF unconverged, 4 runs (36 atoms, 180 k-points, spin-polarised): 27 to 39 min each on 16 vCPUs (Intel Xeon), summing to 2.2 h.", "PBEsol+U single point, 6 runs (18 atoms, spin-polarised): from 30 s (24 k-points, light settings) to 84 s (48 k-points) on 4 vCPUs (Intel Xeon), summing to 5.5 min.", "PBEsol+U single point (18 atoms, 192 k-points, spin-polarised): 75 s on 16 vCPUs (Intel Xeon).", "PBEsol+U search for the lowest filling of the orbitals, 3 runs (18 atoms, 12 k-points, spin-polarised, light settings): 24 s to 4.0 min each on 4 vCPUs (Intel Xeon), summing to 6.1 min.", "PBEsol+U relaxation, 2 runs (18 atoms, 48 k-points, spin-polarised): 34 s (2 steps) and 5.0 min (12 steps) on 16 vCPUs (Intel Xeon).", "PBEsol+U single point with band energies, 3 runs (18 atoms, 192 k-points, spin-polarised): from 64 s (bands at 98 k-points) to 73 s (bands at 25 k-points) on 16 vCPUs (Intel Xeon), summing to 3.5 min.", "PBEsol+U DFPT permittivity and Born charges with their ground state (18 atoms, 80 k-points, 160-point k-mesh for the field's response in a reduced basis, spin-polarised): 4.4 min on 16 vCPUs (Intel Xeon).", "phonopy, phonon spectrum and thermal properties from given force constants (18 atoms): 15 s on 4 vCPUs (Intel Xeon).", "Together these used 815 vCPU-hours."]}}